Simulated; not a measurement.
{"formula": "ZrV2Ga4", "space_group": "I4/mmm", "property": "relaxed structure and formation energy", "method": {"name": "r²SCAN", "program": "dft", "known_error": "On magnetic metals in our tests, it missed measured formation enthalpies by 0.08 eV per atom and volumes by 2% on average."}, "notes": ["A learned potential took the relaxation's first steps, and DFT finished it. No distortion of lower symmetry was looked for, except any that an order of spins or orbitals brings, so the crystal may be unstable against one.", "The hull is built from a list of measured and predicted phases of these elements, in the same method. Most of those were relaxed by a learned potential and then loosely by DFT, which in a few left the potential's cell as it was.", "In our tests the cohesive energies of 22 transition metals missed by 0.4 eV per atom on average, and a compound carries its elements' errors in proportion.", "The states at the Fermi level are averaged over about 0.1 eV.", "The formation energy is relative to ω-Zr (lower in r²SCAN than its usual form), bcc V and α-Ga.", "Our list of phases has no other structure of this formula, so none was compared."], "caution": "Some of these results are doubtful; see the notes after them.", "structure": {"cell": {"a": 6.453, "c": 5.219}, "sites": [["Zr", "2a", 0, 0, 0], ["V", "4d", 0, 0.5, 0.25], ["Ga", "8h", 0.3032, 0.3032, 0]], "relaxed_in": "r²SCAN", "before_relaxation": {"source": "a calculated one from the Materials Project", "space_group": "I4/mmm", "cell": {"a": 6.435, "c": 5.163}, "sites": [["Zr", "2a", 0, 0, 0], ["V", "4d", 0, 0.5, 0.25], ["Ga", "8h", 0.3031, 0.3031, 0]]}}, "values": {"formation_energy_eV_per_atom": -0.498, "energy_above_hull_meV_per_atom": 0, "cohesive_energy_eV_per_atom": 4.27, "band_gap_eV": 0.0, "states_at_fermi_level_per_eV_per_atom": 0.17, "unenhanced_sommerfeld_coefficient_mJ_per_K2_per_mol_of_atoms": 0.41, "density_g_per_cm3": 7.21, "volume_Å3_per_atom": 15.52, "magnetic_order": "antiferromagnetic", "kind_of_order_is_decided_in_this_method": true, "net_moment_μB_per_formula_unit": 0.0, "dimensions_of_bonding": 3, "is_polar": false, "nearest_neighbours_Å": {"Ga–Ga": 2.54, "V–V": 2.61, "Zr–Ga": 2.77}, "neighbours": {"Zr": "12 Ga (4 at 2.77 and 8 at 3.17 Å) and 8 V at 3.48 Å", "V": "2 V at 2.61 Å, 8 Ga at 2.67 Å and 4 Zr at 3.48 Å", "Ga": "4 Ga (2 at 2.54 and 2 at 2.78 Å), 4 V at 2.67 Å and 3 Zr (1 at 2.77 and 2 at 3.17 Å)"}, "lowest_mixture_of_other_formulas": [{"formula": "VGa", "space_group": "P4/mmm", "share_of_atoms": 0.571, "formation_energy_eV_per_atom": -0.301, "structure_is_by_analogy": true}, {"formula": "ZrGa2", "space_group": "Imma", "share_of_atoms": 0.429, "formation_energy_eV_per_atom": -0.642, "structure_is_from": "our own calculations"}], "energy_above_that_mixture_meV_per_atom": -51}, "notes_on_the_results": {"notes": ["The ZrGa₂ in the mixture lies 26 meV per atom below a measured form, which is in space group Cmmm (COD 1522709).", "The relaxed crystal is itself among the listed phases, one from the Materials Project, and the Materials Project or the COD lists a sample in its space group.", "Only some starts reach its moments, and DFT often gives such a metal moments that the real one lacks, so this one's may not be real.", "It has no gap, as the valence and conduction bands overlap, by at least 0.50 eV."]}, "run_times": {"relaxation_and_ground_state": ["r²SCAN single point, 9 runs: from 5 s (7 atoms, 8×8×8 k-mesh, light settings) to 72 s (14 atoms, 256 k-points, spin-polarised, light settings) on 4 vCPUs, summing to 6.1 min.", "r²SCAN single point, 5 runs (14 atoms, spin-polarised): from 12 s to 58 s (both of those: 256 k-points, light settings) on 16 vCPUs, summing to 2.0 min.", "r²SCAN relaxation (7 atoms, 7×7×7 k-mesh, 5 steps): 26 s on 4 vCPUs (Intel Xeon 6975P-C).", "r²SCAN relaxation (14 atoms, 160 k-points, spin-polarised, 5 steps): 28 s on 16 vCPUs (AMD EPYC).", "r²SCAN single point with band energies, 4 runs (14 atoms, 384 k-points, spin-polarised): from 14 s (bands at 7 k-points) to 61 s (bands at 118 k-points) on 16 vCPUs, summing to 2.5 min.", "Together these used 1.8 vCPU-hours."]}}